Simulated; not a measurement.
{"formula": "SrAu2Ga", "space_group": "R-3m", "property": "optical response and colour of a metal", "method": {"name": "r²SCAN", "program": "dft", "known_error": "In our tests on 21 metals, its reflectance near 633 nm missed the measured one by 4 percentage points in the median, but by 19 to 28 in copper, TiN and AuAl₂, and in an earlier test by 38 in VN."}, "notes": ["The spectrum is that of independent particles, without local fields or spin–orbit coupling. The free electrons' damping isn't calculated, but taken as 0.1 eV. The transitions between bands are smeared by 0.1 eV, and their lifetimes, which would smooth peaks and dips, are left out.", "r²SCAN puts the filled d bands of Au too high, so any transitions from them begin too low, in a true metal by some tenths of an eV.", "The lowest plasmon is taken as the first energy at which ε₁ rises through zero with an ε₂ under 2, or under 5 if that zero is sharp. The strongest peak of energy loss can lie far higher. Over 8 eV ε₁ often grazes zero, so the plasmon can be many eV wide, and another zero could have counted. Its energy hasn't been tested against measurement."], "structure": {"cell": {"a": 4.509, "c": 16.16}, "sites": [["Sr", "3a", 0, 0, 0], ["Au", "6c", 0, 0, 0.2053], ["Ga", "3b", 0, 0, 0.5]], "relaxed_in": "r²SCAN", "starting_structure": "a calculated one from the Alexandria database"}, "values": {"unscreened_plasma_energy_of_free_electrons_eV": 6.44, "least_unscreened_plasma_energy_over_polarisations_eV": 2.79, "polarisation_of_plasmon_and_onset": "across c", "lowest_plasmon_eV": 8.42, "interband_onset_eV": null, "reflectance_percent": {"450 nm": 39, "550 nm": 67, "633 nm": 71, "650 nm": 71}, "permittivity_at_633_nm": {"ε1": -7.6, "ε2": 7.5}, "dip_in_reflectance": {"wavelength_nm": 430, "reflectance_percent": 27}, "interband_ε2": {"0.5 eV": 29, "0.75 eV": 14, "1 eV": 12, "1.25 eV": 8.6, "1.5 eV": 6.9, "2 eV": 6.7, "3 eV": 5.6, "5 eV": 4.4}, "plasmonic_quality_−ε1/ε2_at_633_nm": 1.0, "colour_CIELAB": {"L*": 85, "a*": -6, "b*": 24, "C*": 24}, "sunlight_absorbed_by_an_opaque_piece_percent": 33, "daylight_through_a_10_nm_film_percent": 47, "width_of_hyperbolic_range_eV": 0.0, "absorption_of_a_small_sphere_in_water_um2_per_um3": {"400 to 700 nm": 34, "700 to 1350 nm": 3.4}, "mean_interband_ε2_from_800_to_2500_nm": 13}, "ground_state": {"method": "r²SCAN", "program": "dft", "energy_above_hull_meV_per_atom": 87, "magnetic_order": "none"}, "notes_on_the_results": {"notes": ["A reflectance is a flat surface's at normal incidence, and the colour is that of its mirror reflection in daylight. They and ε are means over polarisations. The film is free-standing, and the sunlight is AM1.5G. The sphere is far smaller than the wavelength, and a value for a range is a mean over photon energy. The dip is the lowest clear local minimum from 390 to 750 nm, and its place is only rough.", "The crystal is so anisotropic that the film is calculated from the whole tensor of ε, and not from its mean. The film's value is the daylight that passes through flat grains which are much wider than the wavelength, averaged over all their orientations, for unpolarised light that falls face on. A single crystal 10 nm thick would pass 45 to 56%, depending on its orientation. A film whose grains are far smaller than its thickness would pass 47%, by Bruggeman's effective medium. We haven't tested either model of the grains against a measured film, and grains of a size between them can give a value outside both.", "The free electrons' plasma energy is 6.44 eV (7.6 across c and 2.8 along c). The plasmon is given for light polarised across c, where the crystal conducts best. That polarisation's ε₁ first rises through zero at 2.87 eV, but with an ε₂ of 3.6 that is too damped to count as a plasmon. With such a loss a zero counts only if its width is under a fifth of its energy, and this one's width is 0.61 eV. The lowest zero that is sharp, or has little loss, is the plasmon at 8.42 eV.", "Up to 8 eV, the mean ε₂ of the transitions between bands has a local peak of 10 at 3.6 eV. For light polarised across c, the ε₂ of the transitions between bands is already over 1 at 0.3 eV, the lowest energy that is looked at, so no onset is given. A clear window, in which it stays under 1 just above the plasmon, is looked for only where the plasmon lies under 5 eV.", "At 633 nm, by axis, ε is −13 + 4.5i across c and 4.3 + 13i along c. Depending on the polarisation, it reflects 85% across c and 43% along c, a contrast of 43 points by the unrounded values.", "Between 0.5 and 5 eV, a small sphere of it in water absorbs with its most prominent peak at 2.65 eV, where its cross-section for each volume is 87 μm² per μm³ and ε is −3.4 + 2.4i for the polarisation that absorbs most. The sphere's plasmon needs ε₁ near −3.5 and a small ε₂.", "From 3.63 eV to 7.33 eV, ε₁ is negative for one polarisation and positive for another, and that is the widest of several such stretches. But to count as hyperbolic it has to be larger in size than ε₂ in both, and no such range is 0.05 eV wide. Within that stretch it comes nearest at 4.28 eV, where ε is −2.9 + 5.6i across c and 2.4 + 4.8i along c.", "The remaining notes are on the crystal's structure and ground state.", "Another structure of this formula, one from Alexandria in space group Pnma, lies 56 meV per atom below the crystal."]}, "run_times": {"this_property": ["r²SCAN single point with independent-particle optics (4 atoms, 675 k-points, 65 bands, k·p interpolation between the k-points): 66 s on 4 vCPUs (Intel Xeon)."]}}